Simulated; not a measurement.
{"material": "amorphous SiO₂/largely crystalline HfO₂ with an oxide layer of 75% Ge and 25% Mg", "family": "dipole layers between amorphous silica and largely crystalline hafnia", "design": {"dopant": "Mg", "codopant": "Ge", "share": 75}, "added_cations_1e14_per_cm2": {"Ge": 5.44, "Mg": 1.81}, "method": "Learned potentials made this structure. NEP89 quenched the two films, and PET-MAD relaxed them, and then, with every mass set to 25 u, melted the middle of the stack at 5000 K, held it at 3200 K for 4.5 ps, cooled it to 1400 K in 9 ps and then to 100 K, and relaxed it. r²SCAN at 500 eV (PAW, Γ point, dipole correction) then relaxed it for up to 12 steps, towards 0.12 eV/Å. Atoms tagged 0 stayed where the potentials put them, and those tagged 2 moved as one body. The undoped stacks' and crystalline oxides' values were calculated beforehand in the DFT code, with the same PAW files. A threshold shift is the vacuum step of a blank, which is the same stack with a layer of HfO₂, less this stack's.", "check_against_measurements": "This method missed its check: for six elements, differences between mean shifts were 0.32 V off, where 0.25 was allowed and predicting no change gives 0.44. That supports a large change's direction, and not its size. The other quantities are unchecked. No measured shift was compared for Ge.", "limits": "There is no silicon channel, gate metal or fixed charge, and the layer was put at the interface by hand. The potentials have no explicit long-range electrostatics. PET-MAD's energies favour large dipoles more than r²SCAN's do, so it probably exaggerates differences between layers. The slab's free faces can set its gap. The melt's height is fixed by an assumed volume for each oxide, which the added thickness mostly repeats.", "note": "This is one small glass. Its step scatters from glass to glass by 0.6 to 1.2 V, depending on the layer, so only the mean of many is a prediction. A state's shares are as the DFT code divides it among the atoms, and another division would give other shares.", "zero_of_the_shifts": "The blank only adds HfO₂ to HfO₂, which should shift nothing, yet its vacuum step lies 0.26 ± 0.05 V from that of the stack with no layer, for an unknown cause. So the zero of these shifts is unsure by about that much, and those from the blank were mostly more negative than the measured ones. This layer's mean shift is negative from the blank and positive from the stack with no layer, so the calculation doesn't show which way it moves a threshold.", "threshold_shift_of_all_cells_V": {"mean": -0.193, "standard_error": 0.07, "cells": 127, "mean_from_the_stack_with_no_layer": 0.063}, "r2SCAN": {"vacuum_step_hafnia_less_silica_eV": 0.097, "slab_gap_eV": 3.075, "highest_filled_state_shares": {"Si": 0.0, "O": 0.96, "Hf": 0.04, "Ge": 0.0, "Mg": 0.0}, "lowest_empty_state_shares": {"Si": 0.06, "O": 0.56, "Hf": 0.16, "Ge": 0.2, "Mg": 0.02}, "threshold_shift_V": -1.892, "largest_force_left_eV_per_angstrom": 0.109, "dopants": {"Ge": {"effective_coordination_number": 4.16, "oxygen_bond_angstrom": 1.777, "share_of_its_oxygens_on_Si": 0.27, "share_of_its_oxygens_on_Hf": 0.73}, "Mg": {"effective_coordination_number": 3.86, "oxygen_bond_angstrom": 1.945, "share_of_its_oxygens_on_Si": 0.75, "share_of_its_oxygens_on_Hf": 0.38}}, "Si_O_Si_bridges": 43, "oxygens_on_one_Si": 11, "O_O_bonds": 0}, "structure_from_the_learned_potentials": {"cell_angstrom": [10.5, 10.5, 29.0], "elements": "Si O O Si O O Si O O O O O O O O O O O Si Si O Si O O O O Si Si O O Si O O Si Si O Si O Si Si O O O O Si Si O O O O O O O Si Si O O O Si Si Si O O Si O O O Si O O O Si O O O O Hf O O O O Hf O O O O Hf O O O O O O Hf O Hf O O Hf O O O O Hf Hf Hf Hf Hf O Hf Hf Hf Hf O Hf Hf Hf O Hf O O O O Hf O Hf O O O O O O O O O O Hf O O Hf O Hf O O O O Ge O O Ge O O O O O Mg Ge Ge O O O O Mg Ge O Ge", "tags": "0010011010001101100100001001101110110010011110000110110111001001011101011112112111121122221212222122122211212111212211221112211122121222112221121111111111111111111111", "positions_angstrom": [[9.808, 4.388, 6.125], [6.827, 3.411, 7.919], [0.498, 8.143, 16.23], [0.954, 9.727, 6.572], [6.502, 7.398, 5.576], [4.637, 6.587, 10.144], [2.941, 4.466, 9.188], [2.878, 5.903, 8.481], [8.553, 7.45, 9.923], [0.759, 0.532, 5.587], [5.803, 4.938, 6.128], [9.678, 7.114, 7.58], [5.746, 5.84, 12.229], [3.416, 1.669, 11.862], [9.866, 4.404, 7.74], [3.262, 8.515, 9.227], [6.469, 0.179, 16.306], [4.779, 7.23, 7.414], [6.358, 0.833, 6.56], [7.28, 2.042, 12.993], [8.28, 4.0, 5.731], [10.03, 7.358, 6.017], [0.396, 3.266, 5.632], [7.738, 0.859, 7.459], [6.465, 4.292, 10.297], [0.888, 8.255, 5.891], [6.811, 3.658, 6.322], [9.467, 6.51, 10.94], [4.77, 10.089, 10.882], [4.859, 0.7, 7.276], [10.466, 4.193, 9.205], [3.158, 6.899, 12.328], [2.309, 8.398, 14.088], [3.263, 0.778, 7.711], [5.806, 3.308, 9.192], [3.146, 4.68, 10.805], [3.914, 7.117, 8.757], [10.159, 9.804, 7.594], [4.902, 1.16, 11.295], [6.037, 6.415, 6.772], [4.265, 3.652, 8.738], [7.447, 1.624, 14.556], [5.592, 1.927, 10.021], [1.531, 3.708, 9.072], [4.161, 5.815, 11.572], [0.844, 1.93, 6.437], [7.196, 6.24, 7.93], [6.655, 10.052, 5.579], [10.175, 5.834, 5.45], [0.714, 1.612, 11.437], [10.428, 5.587, 10.001], [2.39, 1.992, 7.0], [8.576, 1.776, 12.081], [3.347, 9.819, 10.156], [7.415, 8.677, 5.974], [10.312, 7.285, 11.988], [9.614, 3.148, 10.094], [3.109, 0.694, 9.304], [9.21, 0.554, 8.106], [8.287, 7.394, 8.348], [9.682, 1.73, 10.867], [6.299, 2.237, 5.716], [8.869, 8.301, 5.329], [2.911, 6.942, 13.963], [10.222, 1.77, 7.637], [8.386, 5.525, 11.694], [6.86, 3.689, 12.924], [6.955, 4.874, 11.7], [7.6, 8.695, 7.616], [9.21, 0.612, 9.75], [2.43, 9.941, 7.24], [4.676, 6.894, 16.341], [6.574, 5.322, 19.882], [0.799, 5.738, 17.77], [6.969, 8.214, 19.3], [6.275, 9.073, 23.66], [3.053, 1.767, 16.079], [1.919, 8.463, 19.052], [2.776, 9.076, 23.661], [1.03, 3.549, 13.346], [9.832, 5.692, 20.077], [5.37, 4.681, 14.313], [2.754, 0.487, 20.058], [4.521, 6.67, 21.657], [0.573, 9.985, 13.174], [10.03, 5.05, 15.413], [4.52, 2.673, 23.233], [9.773, 6.634, 23.618], [1.023, 9.395, 21.848], [2.773, 3.821, 23.671], [8.564, 7.99, 15.679], [6.271, 1.38, 23.604], [2.528, 2.074, 18.113], [2.774, 0.01, 22.128], [1.015, 1.425, 21.648], [6.275, 0.011, 22.131], [4.519, 1.42, 21.648], [3.412, 7.454, 17.104], [9.774, 0.015, 22.134], [9.775, 9.078, 23.666], [2.312, 1.024, 14.255], [4.524, 9.393, 21.842], [8.024, 1.424, 21.652], [4.525, 7.927, 23.238], [0.987, 1.246, 19.49], [9.769, 6.562, 16.646], [1.021, 2.673, 23.238], [1.793, 4.054, 18.282], [6.268, 3.821, 23.661], [1.022, 6.748, 19.585], [8.081, 6.618, 19.559], [8.192, 10.112, 15.379], [8.026, 7.927, 23.239], [6.207, 0.52, 19.685], [6.271, 5.261, 22.137], [2.772, 5.262, 22.144], [6.412, 9.688, 18.255], [0.633, 0.071, 17.812], [1.024, 7.929, 23.243], [9.771, 1.382, 23.609], [5.952, 7.885, 16.399], [0.394, 3.095, 19.14], [3.927, 4.604, 13.016], [9.773, 5.264, 22.144], [8.026, 6.673, 21.656], [1.061, 9.71, 15.199], [9.857, 0.011, 19.964], [4.9, 3.331, 19.05], [8.024, 4.147, 21.851], [8.027, 9.396, 21.846], [2.416, 5.263, 19.773], [2.774, 6.634, 23.614], [2.002, 5.866, 14.671], [2.769, 1.379, 23.599], [1.022, 4.148, 21.856], [6.276, 6.631, 23.609], [6.215, 4.45, 18.127], [1.945, 3.543, 16.114], [4.519, 4.144, 21.846], [8.021, 2.675, 23.238], [9.771, 3.824, 23.67], [4.427, 1.417, 19.353], [8.054, 5.81, 17.68], [1.019, 6.676, 21.66], [8.388, 9.953, 17.524], [7.04, 3.097, 16.923], [2.948, 9.034, 17.802], [2.714, 10.172, 16.422], [4.889, 2.788, 15.022], [1.754, 0.643, 12.527], [9.944, 0.344, 15.334], [4.399, 9.744, 18.418], [7.038, 9.046, 13.982], [6.95, 5.901, 14.602], [2.23, 9.762, 11.326], [2.543, 3.424, 12.221], [9.834, 9.6, 18.438], [1.013, 4.418, 14.787], [5.035, 5.328, 16.649], [4.72, 1.584, 17.155], [9.776, 7.849, 18.694], [4.395, 6.719, 14.695], [1.26, 8.365, 12.293], [6.146, 1.902, 16.039], [5.97, 1.273, 12.491], [7.042, 7.585, 14.899]]}, "structure_after_r2SCAN": {"cell_angstrom": [10.5, 10.5, 29.0], "elements": "Si O O Si O O Si O O O O O O O O O O O Si Si O Si O O O O Si Si O O Si O O Si Si O Si O Si Si O O O O Si Si O O O O O O O Si Si O O O Si Si Si O O Si O O O Si O O O Si O O O O Hf O O O O Hf O O O O Hf O O O O O O Hf O Hf O O Hf O O O O Hf Hf Hf Hf Hf O Hf Hf Hf Hf O Hf Hf Hf O Hf O O O O Hf O Hf O O O O O O O O O O Hf O O Hf O Hf O O O O Ge O O Ge O O O O O Mg Ge Ge O O O O Mg Ge O Ge", "tags": "0010011010001101100100001001101110110010011110000110110111001001011101011112112111121122221212222122122211212111212211221112211122121222112221121111111111111111111111", "positions_angstrom": [[9.808, 4.388, 6.125], [6.827, 3.411, 7.919], [0.705, 8.34, 16.191], [0.954, 9.727, 6.572], [6.502, 7.398, 5.576], [4.686, 6.59, 10.104], [2.957, 4.479, 9.212], [2.878, 5.903, 8.481], [8.561, 7.476, 9.912], [0.759, 0.532, 5.587], [5.803, 4.938, 6.128], [9.678, 7.114, 7.58], [5.833, 5.929, 12.171], [3.507, 1.734, 11.817], [9.866, 4.404, 7.74], [3.303, 8.533, 9.238], [6.672, 0.343, 16.236], [4.779, 7.23, 7.414], [6.358, 0.833, 6.56], [7.366, 2.132, 12.96], [8.28, 4.0, 5.731], [10.03, 7.358, 6.017], [0.396, 3.266, 5.632], [7.738, 0.859, 7.459], [6.473, 4.342, 10.261], [0.888, 8.255, 5.891], [6.811, 3.658, 6.322], [9.52, 6.562, 10.905], [4.829, 10.12, 10.883], [4.859, 0.7, 7.276], [10.496, 4.226, 9.2], [3.27, 7.028, 12.27], [2.494, 8.621, 14.035], [3.263, 0.778, 7.711], [5.813, 3.326, 9.192], [3.19, 4.726, 10.814], [3.914, 7.117, 8.757], [10.159, 9.804, 7.594], [4.986, 1.189, 11.304], [6.037, 6.415, 6.772], [4.265, 3.652, 8.738], [7.623, 1.807, 14.523], [5.662, 1.942, 10.014], [1.551, 3.722, 9.072], [4.219, 5.873, 11.563], [0.844, 1.93, 6.437], [7.196, 6.24, 7.93], [6.655, 10.052, 5.579], [10.175, 5.834, 5.45], [0.772, 1.658, 11.399], [10.478, 5.64, 9.961], [2.39, 1.992, 7.0], [8.64, 1.819, 12.045], [3.402, 9.84, 10.168], [7.415, 8.677, 5.974], [10.353, 7.38, 11.927], [9.642, 3.18, 10.073], [3.142, 0.703, 9.299], [9.21, 0.554, 8.106], [8.287, 7.394, 8.348], [9.74, 1.762, 10.843], [6.299, 2.237, 5.716], [8.869, 8.301, 5.329], [3.034, 7.144, 13.897], [10.222, 1.77, 7.637], [8.464, 5.541, 11.63], [6.936, 3.763, 12.848], [7.016, 4.935, 11.641], [7.6, 8.695, 7.616], [9.242, 0.63, 9.744], [2.43, 9.941, 7.24], [4.9, 7.122, 16.215], [6.757, 5.574, 19.781], [1.16, 5.953, 17.694], [7.164, 8.494, 19.213], [6.492, 9.431, 23.556], [3.295, 1.963, 15.994], [2.09, 8.755, 18.931], [2.994, 9.434, 23.558], [1.136, 3.686, 13.346], [10.038, 5.981, 19.961], [5.518, 4.866, 14.262], [2.961, 0.805, 19.948], [4.739, 7.028, 21.554], [0.649, 10.105, 13.198], [10.215, 5.165, 15.455], [4.737, 3.03, 23.13], [9.99, 6.992, 23.515], [1.241, 9.753, 21.745], [2.991, 4.179, 23.568], [8.811, 8.093, 15.608], [6.488, 1.737, 23.501], [2.745, 2.247, 17.949], [2.991, 0.368, 22.024], [1.233, 1.782, 21.545], [6.493, 0.368, 22.028], [4.737, 1.778, 21.544], [3.693, 7.689, 17.056], [9.992, 0.372, 22.031], [9.992, 9.436, 23.563], [2.449, 1.208, 14.185], [4.742, 9.751, 21.739], [8.241, 1.781, 21.549], [4.742, 8.284, 23.134], [1.212, 1.561, 19.35], [10.021, 6.717, 16.641], [1.238, 3.03, 23.135], [2.339, 4.361, 18.231], [6.486, 4.179, 23.558], [1.253, 7.001, 19.495], [8.271, 6.896, 19.475], [8.399, 10.237, 15.332], [8.244, 8.284, 23.135], [6.417, 0.928, 19.592], [6.489, 5.619, 22.034], [2.99, 5.62, 22.04], [6.652, 10.03, 18.242], [0.844, 0.346, 17.642], [1.242, 8.286, 23.14], [9.989, 1.74, 23.505], [6.189, 8.07, 16.187], [0.89, 3.477, 19.106], [4.028, 4.724, 12.998], [9.991, 5.622, 22.041], [8.244, 7.03, 21.553], [1.248, 9.927, 15.227], [10.1, 0.304, 19.829], [4.777, 3.757, 18.791], [8.242, 4.504, 21.748], [8.245, 9.753, 21.742], [2.724, 5.64, 19.749], [2.991, 6.991, 23.511], [2.017, 6.125, 14.532], [2.987, 1.737, 23.496], [1.24, 4.506, 21.753], [6.494, 6.988, 23.505], [6.407, 4.71, 18.042], [2.304, 3.815, 16.007], [4.736, 4.501, 21.743], [8.239, 3.033, 23.135], [9.988, 4.181, 23.567], [4.598, 1.751, 19.26], [8.238, 6.032, 17.606], [1.237, 7.033, 21.557], [8.613, 10.141, 17.452], [7.23, 3.26, 16.968], [3.222, 9.269, 17.752], [2.985, 10.366, 16.347], [5.131, 2.968, 14.966], [1.831, 0.726, 12.508], [10.099, 0.536, 15.28], [4.644, 9.99, 18.408], [7.355, 9.176, 13.849], [7.13, 6.036, 14.455], [2.28, 9.823, 11.324], [2.673, 3.483, 12.282], [10.097, 9.84, 18.334], [1.194, 4.587, 14.772], [5.262, 5.552, 16.533], [4.96, 1.783, 17.102], [9.99, 8.086, 18.609], [4.508, 6.864, 14.61], [1.267, 8.477, 12.333], [6.387, 2.08, 16.0], [6.056, 1.323, 12.497], [7.323, 7.713, 14.765]]}, "run_times": ["melt and quench of 2 cells with the learned potential PET-MAD, 64 runs (166 atoms): 1,960 to 6,501 s each on 4 vCPUs (AMD EPYC, Intel Xeon).", "r²SCAN relaxation, 128 runs (166 atoms): 92 to 930 s each on 16 vCPUs (AMD EPYC, Intel Xeon).", "HSE06 single point, 4 runs (166 atoms): 463 to 975 s each on 16 vCPUs (AMD EPYC, Intel Xeon)."]}